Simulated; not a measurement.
{"property": "binding energies and charge levels of a defect pair", "host": "β-Ga₂O₃", "formula": "Ga2O3", "space_group": "C2/m", "defect": "Fe on a site of Ga next to In on a site of Ga", "symbol": "Fe_Ga–In_Ga", "method": "The defects' values and the gaps are calculated by DFT, and not measured. The main ones are the hybrid HSE06's, with PBE0's and r²SCAN's beside them where those were obtained. The program is the DFT code, a plane-wave PAW code, at 420 eV, with one mean-value k-point in each supercell. In every functional the cell is held at r²SCAN's lattice, and the host's sites and the distances between them are r²SCAN's. At each charge r²SCAN relaxed many starts in the small cell (sites, bonds made or broken, spins and random moves), and the best of those in the main cell. HSE06 then relaxed the best few at the charges that might be stable, with further starts where a carrier might settle on one atom. PBE0, whose gap is wider, relaxed HSE06's lowest states again. Charged cells have Kumagai and Oba's correction (Phys. Rev. B 89, 195205), by our own code, with the static permittivity. Band edges are the perfect crystal's in the same functional, a hybrid's from a coarse mesh plus r²SCAN's change to a fine one, and they aren't shifted to the measured gap. As a check of the size, r²SCAN's lowest structures were relaxed again in the large cell. There is no spin–orbit coupling, dispersion term or vibrational energy. Each run's spin is collinear and fixed. Open shells with no net spin were tried only on dangling bonds in a covalent crystal, or where some moments had turned over by themselves. Holes on separate anions were mostly tried only with parallel spins, so their net spin is undecided.", "known_error": "Against 60 measured levels of pairs, most of them in Si and none a deep one in an oxide, this method's HSE06 missed by 0.09 eV on average and by at most 0.42, so close levels or spins may be in the wrong order, and 14 of the 60 came out metastable or at or beyond a band's edge. Against 18 measured binding energies HSE06 missed by 0.21 eV on average and by at most 0.74, nearly always binding too strongly. Other functionals' values weren't checked against measurements. Levels in wide-gap oxides and nitrides are probably less sure, since they move with the share of exact exchange. The large cell moved about 95% of r²SCAN's levels and bindings by 0.09 eV or less, though it tends to move a layered host's further. Searching 61 defects again, with three times the random moves, found a lower state in HSE06 for 5 of them, by 0.2 to 0.5 eV, and at 7 of 183 stable charges.", "definitions": "The two parts are nearest neighbours of their kinds of site, and an interstitial lies beside its partner or on an atom beside it. A binding energy is the separate parts' energy less the pair's, so it's positive where they attract. At a fixed charge the parts share it in the cheapest way that their counted states allow, which may leave a hole (h⁺) or an electron (e⁻) to the crystal. At a given Fermi level each has its own stable charge, and electrons come and go at that level. A neutral defect is the lowest of its neutral state and its charged ones with their carriers given to the crystal, at the band's edge or self-trapped. Each charge has the lowest sites, shape and spin that were found for it, so a level may join states on unlike sites. Levels are thermodynamic. Stable charges, structures and unlabelled values are HSE06's. A level at or just beyond an edge is of a localised state, and may lie inside the real gap, above all where HSE06's is too narrow. Another functional's values are for the same charges, from its own valence band, and may lie outside its own gap. They're left out where no such state was obtained in it, or its lowest isn't counted. A state isn't counted if a carrier has over 30% of its weight spread on the far half of the atoms, so shallow, hydrogen-like levels are missing, and such a donor or acceptor shows as charged across the gap. Nor is one in which the host breaks down at an extreme charge, by joining its anions with more holes than the parts bring or by further atoms leaving their sites, though most that have a milder charge's shape do count, as do most pairs with v_O at +2. Such states weren't searched in full. A state's energy is its cell's less the perfect cell's, with its electrons exchanged at the valence band's top and no reservoir for its atoms. Its nearest atoms are in Å from its middle. An atom's moment is the spin in its share of the cell, which can be a neighbour's dangling bond's. A small v is a vacancy.", "notes_with_values_in_HSE06_unless_they_name_another_method": ["Some of these results are doubtful; see the notes after them."], "band_gap_eV": {"HSE06": 4.18, "PBE0": 4.9, "r2SCAN": 3.03}, "binding_energies": {"at_fixed_charge": [{"reaction": "Fe_Ga(+1) + In_Ga(0) → Fe_Ga–In_Ga(+1)", "binding_eV": {"HSE06": 0.04, "PBE0": 0.04, "r2SCAN": 0.0, "r2SCAN_in_the_large_cell": 0.01}}, {"reaction": "Fe_Ga(0) + In_Ga(0) → Fe_Ga–In_Ga(0)", "binding_eV": {"HSE06": 0.0, "PBE0": 0.0, "r2SCAN": 0.0, "r2SCAN_in_the_large_cell": 0.01}}, {"reaction": "Fe_Ga(-1) + In_Ga(0) → Fe_Ga–In_Ga(-1)", "binding_eV": {"HSE06": 0.02, "PBE0": 0.02, "r2SCAN": 0.02, "r2SCAN_in_the_large_cell": 0.02}}], "by_fermi_level_in_HSE06": [{"fermi_level": "the host's own trapped hole's", "reaction": "Fe_Ga(+1) + In_Ga(0) → Fe_Ga–In_Ga(+1)", "binding_eV": {"HSE06": 0.04}}, {"fermi_level": "mid-gap", "reaction": "Fe_Ga(0) + In_Ga(0) → Fe_Ga–In_Ga(0)", "binding_eV": {"HSE06": 0.0}}, {"fermi_level": "the conduction band's bottom", "reaction": "Fe_Ga(-1) + In_Ga(0) → Fe_Ga–In_Ga(-1)", "binding_eV": {"HSE06": 0.02}}], "between_neutral_defects_in_HSE06": {"binding_eV": {"HSE06": 0.0}, "with_their_carriers_in_the_crystal": []}}, "stable_charges_in_HSE06": [1, 0, -1], "charge_transition_levels": [{"transition": "(+1/0)", "above_valence_band_eV": {"HSE06": 0.68, "PBE0": 1.06, "r2SCAN": 0.59, "r2SCAN_in_the_large_cell": 0.59}, "below_conduction_band_in_HSE06_eV": 3.5}, {"transition": "(0/-1)", "above_valence_band_eV": {"HSE06": 3.77, "PBE0": 4.15, "r2SCAN": 3.17, "r2SCAN_in_the_large_cell": 3.16}, "below_conduction_band_in_HSE06_eV": 0.41}], "parts_alone": {"Fe_Ga": {"stable_charges_in_HSE06": [1, 0, -1], "charge_transition_levels": [{"transition": "(+1/0)", "above_valence_band_eV": {"HSE06": 0.64, "PBE0": 1.02, "r2SCAN": 0.58, "r2SCAN_in_the_large_cell": 0.58}, "below_conduction_band_in_HSE06_eV": 3.54}, {"transition": "(0/-1)", "above_valence_band_eV": {"HSE06": 3.79, "PBE0": 4.17, "r2SCAN": 3.19, "r2SCAN_in_the_large_cell": 3.18}, "below_conduction_band_in_HSE06_eV": 0.39}]}, "In_Ga": {"stable_charges_in_HSE06": [0], "charge_transition_levels": []}}, "states": [{"method": "HSE06", "charge": 1, "stable_for_fermi_levels_eV": [0.0, 0.68], "net_spin_μB": 4, "structure": "One Fe lies on a 6-fold site of Ga, with 6 O at 1.82 to 2.10 Å. One In lies on a 6-fold site of Ga, with 6 O at 2.06 to 2.21 Å. Those two atoms are 3.12 Å apart. Its largest moments, in μB, are 3.62 on Fe, 0.14 on O and 0.10 on O.", "energy_eV": {"HSE06": -2512.802}, "of_which_Kumagai_Oba_correction_eV": 0.23, "nearest_atoms": ["Fe -0.01 1.56 0.02", "In 0.01 -1.56 -0.02", "O 0.36 0.24 -1.18", "O 0.33 2.97 -1.14", "O -0.16 2.94 1.34", "O -1.94 1.49 -0.35", "O -0.13 0.14 1.40", "O -2.02 -1.53 -0.39", "O 0.43 -3.20 -1.23", "O 1.98 1.51 0.70", "O 2.01 -1.51 0.72", "O -0.11 -3.15 1.45"], "next_state_found": {"method": "HSE06", "higher_by_eV": {"HSE06": 0.07}, "net_spin_μB": 2, "structure": "One Fe lies on a 6-fold site of Ga, with 6 O at 1.84 to 1.97 Å. One In lies on a 6-fold site of Ga, with 6 O at 2.06 to 2.24 Å. Those two atoms are 3.15 Å apart. Its largest moments, in μB, are 2.00 on Fe."}}, {"method": "HSE06", "charge": 0, "stable_for_fermi_levels_eV": [0.68, 3.77], "net_spin_μB": 5, "structure": "One Fe lies on a 6-fold site of Ga, with 6 O at 1.94 to 2.12 Å. One In lies on a 6-fold site of Ga, with 6 O at 2.07 to 2.19 Å. Those two atoms are 3.10 Å apart. Its largest moments, in μB, are 4.29 on Fe, 0.14 on O, 0.14 on O and 0.11 on O.", "energy_eV": {"HSE06": -2512.12}, "of_which_Kumagai_Oba_correction_eV": 0, "nearest_atoms": ["Fe 0.00 1.55 0.00", "In 0.00 -1.55 0.00", "O 0.41 0.10 -1.23", "O 0.35 3.07 -1.16", "O -1.94 1.49 -0.33", "O 1.94 1.51 0.73", "O -2.05 -1.54 -0.35", "O 0.40 -3.21 -1.20", "O -0.15 3.06 1.44", "O -0.13 0.05 1.49", "O 2.01 -1.55 0.76", "O -0.14 -3.16 1.48"], "next_state_found": {"method": "HSE06", "higher_by_eV": {"HSE06": 0.21}, "net_spin_μB": 5, "structure": "One Fe lies on a 4-fold site of Ga, with 4 O at 1.84 to 1.90 Å. One In lies on a 6-fold site of Ga, with 6 O at 2.08 to 2.20 Å. Those two atoms are 3.41 Å apart. Its largest moments, in μB, are 4.21 on Fe, 0.20 on O, 0.18 on O, 0.18 on O and 0.14 on O."}}, {"method": "HSE06", "charge": -1, "stable_for_fermi_levels_eV": [3.77, 4.18], "net_spin_μB": 4, "structure": "One Fe lies on a 6-fold site of Ga, with 6 O at 2.00 to 2.24 Å. One In lies on a 6-fold site of Ga, with 6 O at 2.09 to 2.21 Å. Those two atoms are 3.15 Å apart. Its largest moments, in μB, are 3.68 on Fe.", "energy_eV": {"HSE06": -2508.346}, "of_which_Kumagai_Oba_correction_eV": 0.072, "nearest_atoms": ["Fe -0.87 -0.76 -1.07", "In 0.87 0.76 1.07", "O -2.84 -0.75 -1.40", "O -0.44 -2.42 -2.24", "O -0.42 0.90 -2.24", "O 2.92 0.77 1.44", "O 1.10 -0.87 -0.34", "O 0.47 -0.90 2.29", "O 0.50 2.44 2.29", "O -1.12 0.92 0.35", "O 1.05 2.42 -0.38", "O -1.00 -2.43 0.42"]}], "search": {"charges_tried": [-2, -1, 0, 1, 2, 3], "r2SCAN_relaxations_in_the_small_cell": 363, "r2SCAN_relaxations_in_the_main_cell": 26, "HSE06_relaxations": 20}, "host_crystal": {"lattice": "relaxed in r²SCAN", "primitive_cell_Å": ["0.0000 3.0389 0.0000", "-1.3883 0.0000 5.6397", "6.1273 -1.5195 0.0024"], "atoms_Å": ["Ga 0.7000 0.0000 1.6630", "Ga 4.0390 1.5195 3.9792", "Ga 3.9246 0.0000 1.0480", "Ga 0.8144 1.5195 4.5941", "O 1.1667 0.0000 3.4363", "O 3.5723 1.5195 2.2059", "O 2.0360 0.0000 0.3591", "O 2.7030 1.5195 5.2830", "O 5.0319 0.0000 4.2674", "O -0.2929 1.5195 1.3748"], "static_permittivity_in_r2SCAN_xx_yy_zz": [10.2, 10.4, 12.2], "supercells": {"small": {"atoms": 80, "nearest_image_Å": 9.5}, "main": {"atoms": 170, "nearest_image_Å": 12.6, "matrix": [[-2, -2, -1], [-4, 1, 0], [1, -1, -2]], "k_point": [0.23, -0.188, -0.083]}, "large": {"atoms": 340, "nearest_image_Å": 16.3}}}, "notes_on_the_results": {"notes_with_values_in_HSE06_unless_they_name_another_method": ["Fe_Ga–In_Ga(+1) has another spin within 0.1 eV, so its spin is undecided.", "Fe_Ga(+1) has another spin within 0.1 eV, so its spin is undecided.", "In HSE06 the host traps a hole by itself, 0.24 eV from the band's edge, so a further one that a defect holds no more than 0.05 eV deeper isn't counted."]}, "run_times": ["search of many r²SCAN relaxations, four at a time, in the small cell, 8 runs (80 atoms): 779 to 4,494 s each on 16 vCPUs (AMD EPYC, Intel Xeon).", "r²SCAN relaxation, in the main cell, 27 runs: 52 to 509 s each on 8 vCPUs (AMD EPYC, Intel Xeon).", "HSE06 band edges, in the primitive cell (10 atoms): 16 s on 32 vCPUs (AMD EPYC).", "r²SCAN band edges, in the primitive cell, 2 runs (10 atoms): 4 to 44 s each on 32 vCPUs (AMD EPYC).", "HSE06 relaxation, in the main cell, 21 runs: 7 to 21 s each on one H100.", "r²SCAN relaxation, in the large cell: 58 s on 32 vCPUs (AMD EPYC).", "r²SCAN relaxation, in the large cell, 4 runs: 10 to 12 s each on one H100.", "PBE0 relaxation, in the main cell, 5 runs: 7 to 13 s each on one H100.", "PBE0 band edges, in the primitive cell (10 atoms): 13 s on 32 vCPUs (AMD EPYC)."]}